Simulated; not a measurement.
{"material": "amorphous Nb₀.₈Hf₀.₂O₂.₀₆N₀.₂₃ on GaN", "family": "amorphous insulators on GaN and silicon carbide", "design": {"channel": "GaN", "host": "Nb", "guest": "Hf", "share": 0.2, "nitrogen": 0.1}, "what": "one cell of amorphous Nb₀.₈Hf₀.₂O₂.₀₆N₀.₂₃", "formula": "Hf6Nb24N6O63", "method": "Quenched from the melt with the learned potential PET-MAD, which also gave the vibrations, and relaxed with its cell in r²SCAN (our DFT code). The gap with vibrations is from one snapshot, so its difference from the gap at rest is noisy. A gap is at Γ. It passes over one filled level for every 20 anions, and up to as many empty ones that are spread over fewer than ten atoms. The optical permittivity is from r²SCAN in VASP.", "check_against_measurements": {"summary": "Barriers for holes were compared with 18 photoemission values from three groups, mostly of simple oxides on GaN. A change of insulator within one group's values was 0.63 eV off, against 1.03 eV for predicting no change, but among the metal oxides alone it was hardly better than predicting no change. Barriers for electrons failed the same check (1.6 eV off, no better than no change), and oxynitrides, the interface's own dipole and the other properties are unchecked.", "properties": {"barrier for holes": {"bar": "missed, with an error in a change of 0.63 eV, where 0.5 was allowed and predicting no change gives 1.03", "least_change_taken_as_resolved": "0.65 eV"}}, "failed": {"barrier for electrons": "an error in a change of 1.63 eV, against a bar of 0.50 and 1.60 for predicting no change"}}, "known_limit": "Against 12 measured cases on GaN and SiC, ten of this method's conduction edges were within about 0.8 eV, as often high as low. MgO's was about 3 eV too low, and that of an oxide of Al and Ti 1.5 eV too high. So a change in the barrier for electrons between insulators was no better than predicting none.", "caveats": ["By our own rule, a cell is partly crystallised if its cations' strongest Bragg peak is over half a perfect crystal's. Glassy ones have 0.15 to 0.4 of it, and some lie between.", "The hybrid's gaps of these glasses can miss those of real films by about 2 eV either way. Silica's is 9.9 eV against a measured 8.9 (Afanas'ev and Stesmans, 2000), and MgO's barriers on GaN are 2.3 eV for holes and 0.1 for electrons, against a measured 1.2 and 2.8 (Supardan and colleagues, 2019)."], "quench_ps": 13.8, "partly_crystallised": false, "gap_ev": {"r2scan": 2.967, "hse06": 3.828, "dielectric_dependent_pbe0": 4.609, "dielectric_dependent_pbe0_with_vibrations": 4.428}, "cations": {"Hf": {"anions_around": 6.0, "median_bond_angstrom": 2.085}, "Nb": {"anions_around": 5.0, "median_bond_angstrom": 1.93}}, "largest_force_left_ev_angstrom": 0.042, "structure_from_learned_potential": {"lattice_angstrom": [[12.016, 0.0, 0.0], [0.0, 12.016, 0.0], [0.0, 0.0, 12.016]], "sites_fractional": [["Hf", 0.3209, 0.7927, 0.8833], ["O", 0.2888, 0.5648, 0.683], ["N", 0.6003, 0.7453, 0.6458], ["O", 0.1157, 0.1681, 0.6762], ["Nb", 0.1364, 0.6417, 0.2645], ["Nb", 0.6048, 0.8983, 0.5654], ["Nb", 0.3015, 0.8935, 0.5616], ["Nb", 0.9667, 0.1381, 0.6504], ["O", 0.9805, 0.3962, 0.6842], ["O", 0.8804, 0.3958, 0.9208], ["O", 0.1582, 0.8342, 0.2639], ["Nb", 0.898, 0.7892, 0.1367], ["O", 0.5837, 0.672, 0.1243], ["O", 0.4289, 0.8056, 0.2522], ["O", 0.8885, 0.2406, 0.0964], ["Nb", 0.0059, 0.8977, 0.5175], ["Nb", 0.4816, 0.7593, 0.3925], ["N", 0.6383, 0.7979, 0.4065], ["Hf", 0.8719, 0.7059, 0.8465], ["O", 0.4747, 0.7308, 0.8331], ["O", 0.8708, 0.6594, 0.6756], ["O", 0.0593, 0.2463, 0.9476], ["O", 0.7066, 0.6444, 0.8155], ["O", 0.4028, 0.8338, 0.0335], ["O", 0.0435, 0.999, 0.4083], ["Hf", 0.1781, 0.0345, 0.304], ["O", 0.3238, 0.7999, 0.7092], ["O", 0.5951, 0.9438, 0.7221], ["Nb", 0.9242, 0.53, 0.6058], ["Nb", 0.6587, 0.5452, 0.1755], ["Hf", 0.17, 0.3386, 0.3089], ["O", 0.0114, 0.2617, 0.2814], ["O", 0.7775, 0.4675, 0.6389], ["O", 0.7057, 0.6193, 0.5017], ["Nb", 0.6232, 0.2544, 0.2904], ["Nb", 0.05, 0.2199, 0.1024], ["O", 0.9179, 0.2008, 0.5157], ["Nb", 0.9869, 0.3363, 0.8339], ["O", 0.6073, 0.1079, 0.3131], ["N", 0.4633, 0.8981, 0.5038], ["Nb", 0.2097, 0.0778, 0.7796], ["O", 0.1911, 0.8273, 0.0284], ["O", 0.0069, 0.6, 0.8397], ["O", 0.0921, 0.5754, 0.63], ["O", 0.9133, 0.5653, 0.46], ["O", 0.1634, 0.4166, 0.4704], ["Nb", 0.7641, 0.3089, 0.025], ["O", 0.0649, 0.048, 0.8671], ["O", 0.2918, 0.1693, 0.8491], ["N", 0.8041, 0.8219, 0.2554], ["O", 0.0965, 0.0824, 0.1501], ["O", 0.325, 0.4155, 0.2868], ["Nb", 0.2221, 0.5431, 0.528], ["O", 0.5719, 0.4364, 0.2414], ["O", 0.105, 0.496, 0.2623], ["Nb", 0.2772, 0.8368, 0.1656], ["Nb", 0.7847, 0.6996, 0.3972], ["O", 0.711, 0.2357, 0.9162], ["O", 0.266, 0.9576, 0.4278], ["O", 0.5009, 0.6052, 0.3568], ["O", 0.2163, 0.1852, 0.346], ["N", 0.9517, 0.984, 0.6338], ["O", 0.8912, 0.7934, 0.4681], ["O", 0.6178, 0.8498, 0.9631], ["O", 0.7174, 0.4702, 0.059], ["O", 0.9072, 0.2064, 0.7772], ["Nb", 0.1484, 0.5614, 0.7915], ["O", 0.2326, 0.9326, 0.8591], ["Nb", 0.0764, 0.9158, 0.9451], ["Hf", 0.7103, 0.963, 0.3196], ["O", 0.6534, 0.2611, 0.138], ["Nb", 0.4459, 0.4503, 0.3671], ["N", 0.8414, 0.0709, 0.3048], ["Nb", 0.6793, 0.5887, 0.6643], ["O", 0.2979, 0.9849, 0.1929], ["O", 0.18, 0.6468, 0.4193], ["O", 0.835, 0.7156, 0.0144], ["Nb", 0.8871, 0.2005, 0.3591], ["O", 0.141, 0.8383, 0.5662], ["O", 0.0002, 0.6883, 0.1948], ["Nb", 0.5488, 0.8244, 0.0958], ["O", 0.5133, 0.311, 0.3962], ["O", 0.3735, 0.7125, 0.5155], ["O", 0.6082, 0.932, 0.1825], ["O", 0.3736, 0.4847, 0.4998], ["O", 0.7826, 0.8425, 0.8045], ["O", 0.7685, 0.593, 0.2726], ["O", 0.5381, 0.5335, 0.6777], ["Hf", 0.4289, 0.6678, 0.6742], ["O", 0.2372, 0.6525, 0.883], ["O", 0.1627, 0.3145, 0.1422], ["Nb", 0.632, 0.812, 0.8009], ["O", 0.9713, 0.9119, 0.0673], ["O", 0.1395, 0.4187, 0.8385], ["O", 0.7593, 0.2985, 0.351], ["O", 0.2948, 0.0171, 0.653], ["O", 0.006, 0.8178, 0.8579], ["O", 0.7049, 0.9888, 0.4881], ["O", 0.2621, 0.6618, 0.1824]]}, "structure_after_r2scan": {"lattice_angstrom": [[12.027, -0.492, 0.143], [-0.492, 12.116, 0.105], [0.143, 0.105, 11.836]], "sites_fractional": [["Hf", 0.3233, 0.8034, 0.8775], ["O", 0.29, 0.5632, 0.6915], ["N", 0.611, 0.7504, 0.6416], ["O", 0.126, 0.1617, 0.6605], ["Nb", 0.1285, 0.6443, 0.2658], ["Nb", 0.604, 0.8963, 0.5661], ["Nb", 0.3054, 0.9116, 0.5635], ["Nb", 0.9735, 0.1233, 0.6491], ["O", 0.9744, 0.3824, 0.6896], ["O", 0.8763, 0.3836, 0.9219], ["O", 0.1648, 0.8359, 0.2724], ["Nb", 0.8979, 0.7874, 0.1334], ["O", 0.5794, 0.669, 0.1213], ["O", 0.4202, 0.8044, 0.2517], ["O", 0.8762, 0.2541, 0.1192], ["Nb", 0.0097, 0.8875, 0.516], ["Nb", 0.4738, 0.7509, 0.3897], ["N", 0.6315, 0.7992, 0.399], ["Hf", 0.8753, 0.7057, 0.8373], ["O", 0.4743, 0.7377, 0.833], ["O", 0.8706, 0.6572, 0.6697], ["O", 0.0413, 0.2324, 0.9596], ["O", 0.7032, 0.6517, 0.8149], ["O", 0.4071, 0.838, 0.0303], ["O", 0.049, 0.992, 0.4064], ["Hf", 0.1855, 0.0474, 0.304], ["O", 0.3307, 0.8047, 0.7021], ["O", 0.6068, 0.9453, 0.7206], ["Nb", 0.9261, 0.5148, 0.6188], ["Nb", 0.6594, 0.5471, 0.1656], ["Hf", 0.168, 0.3502, 0.3101], ["O", 0.0079, 0.272, 0.2942], ["O", 0.766, 0.4649, 0.6565], ["O", 0.7123, 0.6173, 0.4961], ["Nb", 0.6086, 0.2436, 0.3033], ["Nb", 0.0372, 0.2215, 0.1182], ["O", 0.9139, 0.1852, 0.5196], ["Nb", 0.9807, 0.3207, 0.8414], ["O", 0.5948, 0.0955, 0.3279], ["N", 0.4594, 0.8846, 0.5033], ["Nb", 0.2232, 0.0914, 0.7707], ["O", 0.1949, 0.8385, 0.0254], ["O", 0.9996, 0.5953, 0.8332], ["O", 0.0983, 0.5721, 0.6328], ["O", 0.9294, 0.5101, 0.4736], ["O", 0.1659, 0.423, 0.4707], ["Nb", 0.7562, 0.3023, 0.0352], ["O", 0.0776, 0.0498, 0.8572], ["O", 0.2975, 0.1926, 0.8403], ["N", 0.7998, 0.8348, 0.2448], ["O", 0.0871, 0.0896, 0.1664], ["O", 0.3262, 0.4276, 0.2782], ["Nb", 0.2325, 0.5487, 0.5297], ["O", 0.5815, 0.4391, 0.252], ["O", 0.0961, 0.4977, 0.261], ["Nb", 0.2779, 0.8474, 0.1656], ["Nb", 0.7689, 0.7175, 0.3818], ["O", 0.7117, 0.2131, 0.9334], ["O", 0.2763, 0.9808, 0.4298], ["O", 0.4979, 0.6039, 0.3494], ["O", 0.2161, 0.2001, 0.3439], ["N", 0.9523, 0.969, 0.632], ["O", 0.8957, 0.7806, 0.4554], ["O", 0.6289, 0.8491, 0.9619], ["O", 0.7122, 0.4645, 0.0536], ["O", 0.9122, 0.1839, 0.778], ["Nb", 0.144, 0.5613, 0.7956], ["O", 0.2444, 0.9449, 0.8514], ["Nb", 0.0864, 0.917, 0.9347], ["Hf", 0.7077, 0.9712, 0.3126], ["O", 0.6373, 0.2574, 0.1489], ["Nb", 0.444, 0.4457, 0.3678], ["N", 0.8394, 0.0852, 0.2965], ["Nb", 0.6851, 0.5893, 0.6608], ["O", 0.2993, 0.9978, 0.1861], ["O", 0.1842, 0.6464, 0.4175], ["O", 0.8379, 0.7084, 0.0109], ["Nb", 0.8748, 0.2114, 0.3664], ["O", 0.1476, 0.8455, 0.5678], ["O", 0.9919, 0.6973, 0.208], ["Nb", 0.5486, 0.8203, 0.0931], ["O", 0.4901, 0.2982, 0.3902], ["O", 0.3759, 0.6812, 0.515], ["O", 0.606, 0.9328, 0.1766], ["O", 0.3738, 0.4698, 0.5029], ["O", 0.7975, 0.8465, 0.8018], ["O", 0.7694, 0.6075, 0.2608], ["O", 0.5368, 0.541, 0.6791], ["Hf", 0.4344, 0.6684, 0.68], ["O", 0.2296, 0.6629, 0.8835], ["O", 0.1556, 0.3209, 0.1399], ["Nb", 0.646, 0.8148, 0.8002], ["O", 0.9806, 0.9086, 0.0603], ["O", 0.1272, 0.4182, 0.8486], ["O", 0.7434, 0.2947, 0.3676], ["O", 0.3191, 0.0354, 0.6511], ["O", 0.0189, 0.8153, 0.8459], ["O", 0.7154, 0.9819, 0.485], ["O", 0.2475, 0.6709, 0.1704]]}, "run_times": ["r²SCAN and HSE06 on the channel's crystal in our DFT code (4 atoms): 11 s on 16 vCPUs (Intel Xeon).", "melt, quench and vibrations of the glass with PET-MAD, 6 runs (99 atoms): 2,273 to 2,550 s each on 4 vCPUs (AMD EPYC).", "r²SCAN relaxation of the glass in our DFT code, 6 runs (99 atoms): 196 to 606 s each on 16 vCPUs (AMD EPYC, Intel Xeon).", "levels of the glass in our DFT code, once with HSE06 and twice with dielectric-dependent PBE0, 6 runs (99 atoms): 346 to 867 s each on 16 vCPUs (AMD EPYC, Intel Xeon).", "melt and quench of the insulator on the channel with PET-MAD, 10 runs (275 atoms): 604 to 2,128 s each on 16 vCPUs (AMD EPYC, Intel Xeon).", "r²SCAN relaxation of the stack in our DFT code, 10 runs (365 atoms): 422 to 1,528 s each on 16 vCPUs (AMD EPYC, Intel Xeon)."]}